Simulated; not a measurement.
{"formula": "Sc4Pt5In", "space_group": "P4/mmm", "property": "electric field gradients and quadrupole couplings", "method": {"name": "r²SCAN", "program": "dft", "known_error": "In our tests on 74 crystals, 83 quadrupole couplings of various elements lay typically 10% from the measured ones, and within 25% four times in five, though small ones can be far off."}, "notes": ["Spin–orbit coupling is left out, which can move the gradients at and beside Pt and In. In our tests it moved some heavy elements' by next to nothing, and Bi's in Bi₂Se₃ by over half."], "caution": "Some of these results are doubtful; see the notes after them.", "structure": {"cell": {"a": 3.296, "c": 16.336}, "sites": [["Sc", "2g", 0, 0, 0.1007], ["Sc", "2g", 0, 0, 0.3024], ["Pt", "1c", 0.5, 0.5, 0], ["Pt", "2h", 0.5, 0.5, 0.2006], ["Pt", "2h", 0.5, 0.5, 0.3957], ["In", "1b", 0, 0, 0.5]], "relaxed_in": "r²SCAN", "starting_structure": "a calculated one from the Alexandria database"}, "values": {"sites": null}, "ground_state": {"method": "r²SCAN", "program": "dft", "energy_above_hull_meV_per_atom": 33, "magnetic_order": "none"}, "notes_on_the_results": {"notes": ["The gradients are for atoms at rest. Vzz is the tensor's principal value of largest size, in 10²¹ V/m², and η its asymmetry. A site's number counts its element's sites in the structure's order. None is given as a value, since a gradient at Pt didn't settle.", "At Pt1, Vzz = +0.86 along c and η = 0. A coarser mesh of k-points changes it by 7%.", "The gradient at Pt2 didn't settle, since its Vzz of about −1.41 changes by 0.56 on a coarser mesh of k-points.", "At Pt3, Vzz = −5.56 along c and η = 0.", "By Löwdin's projections, Pt1's d orbitals hold 9.06 electrons, and dxy + dx²−y² − (dxz + dyz)/2 − dz² is −0.01, with z along the axis of Vzz; Pt3's d orbitals hold 9.09 electrons, and dxy + dx²−y² − (dxz + dyz)/2 − dz² is −0.01, with z along the axis of Vzz. These counts move charge from anions to cations, so they compare only between sites with like neighbours, and to about 0.03 electron. A positive imbalance makes Vzz more positive, but uneven p orbitals, which aren't counted, often outweigh it.", "Vzz at other sites: Sc1 −0.09, Sc2 +0.81, In −4.33.", "At another element's site that isn't called unsure, a coarser mesh of k-points may change the gradient by up to a quarter, or by 0.04 × 10²¹ V/m² where it is small.", "The remaining notes are on the crystal's structure and ground state.", "Another structure of this formula, one from our own calculations in space group P4/m, lies 33 meV per atom below the crystal."]}, "run_times": {"this_property": ["r²SCAN single point with electric field gradients (10 atoms, 2,352 k-points, 800 eV cutoff): 30 s on 16 vCPUs (AMD EPYC).", "r²SCAN single point with electric field gradients (10 atoms, 1,024 k-points, 800 eV cutoff): 68 s on 4 vCPUs (AMD EPYC).", "r²SCAN single point (10 atoms, 484 k-points): 24 s on 4 vCPUs (AMD EPYC).", "Together these used 14 vCPU-minutes."]}}